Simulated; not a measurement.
{"formula": "Zr2Zn", "space_group": "Cmcm", "property": "relaxed structure and formation energy", "method": {"name": "r²SCAN", "program": "dft", "known_error": "On alloys and other crystals with few anions or none in our tests, it missed measured formation enthalpies by 0.05 eV per atom and volumes by 1.5% on average. Its competing phases and elements may have used any of our builds. Put on one zero, their energies agreed within 0.13 meV per atom in nine of ten, but about one magnetic run in fifty ended in another state."}, "notes": ["DFT took every step of the relaxation. No distortion of lower symmetry was looked for, except any that an order of spins or orbitals brings, so the crystal may be unstable against one.", "The hull is built from a list of measured and predicted phases of these elements, in the same method. Most of those were relaxed by a learned potential and then loosely by DFT, which in a few left the potential's cell as it was.", "In our tests the cohesive energies of 22 transition metals missed by 0.4 eV per atom on average, and a compound carries its elements' errors in proportion.", "The states at the Fermi level are averaged over about 0.1 eV.", "A label such as Zr1 counts that element's sites, in the structure's order.", "The formation energy is relative to ω-Zr (lower in r²SCAN than its usual form) and hcp Zn."], "caution": "Some of these results are doubtful; see the notes after them.", "values": {"formation_energy_eV_per_atom": -0.157, "energy_above_hull_meV_per_atom": 57, "cohesive_energy_eV_per_atom": 4.44, "band_gap_eV": 0.0, "states_at_fermi_level_per_eV_per_atom": 0.73, "unenhanced_sommerfeld_coefficient_mJ_per_K2_per_mol_of_atoms": 1.72, "density_g_per_cm3": 6.86, "volume_Å3_per_atom": 20.0, "magnetic_order": "none", "dimensions_of_bonding": 3, "is_polar": false, "nearest_neighbours_Å": {"Zr–Zn": 2.87}, "neighbours": {"Zr1": "6 Zn (4 at 2.95 and 2 at 2.97 Å) and 6 Zr (2 at 3.08, 2 at 3.13 and 2 at 3.26 Å) [cuboctahedron]", "Zr2": "4 Zn (2 at 2.87 and 2 at 3.34 Å) and 8 Zr (4 at 2.98, 2 at 3.13 and 2 at 3.26 Å) [cuboctahedron]", "Zn": "10 Zr (8 at 2.87 to 2.97 and 2 at 3.34 Å) and 2 Zn at 3.23 Å [cuboctahedron]"}, "lowest_mixture_of_other_formulas": [{"formula": "ZrZn", "space_group": "Pm-3m", "share_of_atoms": 0.667, "formation_energy_eV_per_atom": -0.322, "structure_is_from": "the Materials Project"}, {"formula": "Zr", "share_of_atoms": 0.333}], "energy_above_that_mixture_meV_per_atom": 57}, "structure": {"cell": {"a": 3.897, "b": 13.925, "c": 4.423}, "sites": [["Zr", "4c", 0, 0.0768, 0.25], ["Zr", "4c", 0, 0.7647, 0.25], ["Zn", "4c", 0, 0.4155, 0.25]], "relaxed_in": "r²SCAN", "before_relaxation": {"source": "a calculated one from the Alexandria database", "space_group": "Cmcm", "cell": {"a": 3.923, "b": 13.96, "c": 4.441}, "sites": [["Zr", "4c", 0, 0.0774, 0.25], ["Zr", "4c", 0, 0.7634, 0.25], ["Zn", "4c", 0, 0.4153, 0.25]]}}, "notes_on_the_results": {"notes": ["Started from a learned potential's guess instead, DFT relaxes the crystal into another form, which isn't clearly lower.", "Another structure of this formula, one from the Materials Project in space group I4/mmm, lies 39 meV per atom below the crystal. That structure has a formation energy of −0.196 eV per atom and 20.4 Å³ per atom, and is listed with 3 atoms in its primitive cell. On its own mesh of k-points, that structure's gap is zero in r²SCAN. The Materials Project or the COD lists a sample in that space group.", "No lower state came from starting with parallel or opposed spins."]}, "run_times": {"relaxation_and_ground_state": ["The learned potential PET-MAD, first guess at the structure, which DFT may not use (6 atoms): 20 s on 4 vCPUs (AMD EPYC).", "r²SCAN single point, 18 runs: from 4 s (6 atoms, 288 k-points, light settings) to 30 s (12 atoms, 140 k-points, spin-polarised, light settings) on 4 vCPUs, summing to 3.5 min.", "r²SCAN single point, 7 runs (spin-polarised): from 8 s to 28 s (both of those: 12 atoms, 144 k-points, light settings) on 16 vCPUs, summing to 1.8 min.", "r²SCAN relaxation, 2 runs (6 atoms): 6 s (864 k-points, 5 steps) and 27 s (360 k-points, spin-polarised, 8 steps) on 16 vCPUs.", "r²SCAN relaxation, 2 runs (6 atoms): 10 s (144 k-points, 5 steps) and 20 s (336 k-points, 6 steps) on 4 vCPUs (Intel Xeon).", "r²SCAN single point with band energies (6 atoms, 400 k-points, bands at 302 k-points): 5 s on 16 vCPUs (AMD EPYC).", "Together these used 56 vCPU-minutes."]}}